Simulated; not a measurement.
{"formula": "Cs3Cu2I5", "space_group": "Pnma", "property": "effective masses", "method": {"name": "r²SCAN+rVV10 without spin–orbit coupling or phonons, as the bare bands' conductivity masses, averaged over each edge's carriers at 300 K", "program": "The DFT code and BoltzTraP2 26.3.1", "known_error": "We have no test on bands as narrow as its holes', whose masses depend strongly on the functional, and whose real carriers often hop as small polarons, while in our tests the electrons' masses of 12 semiconductors were 8% off HSE06's."}, "notes": ["A carrier's mass is the harmonic mean over directions.", "The distance to the next band is the least at one k-point, among the states within 0.1 eV of the edge.", "A density-of-states mass gives the effective density of states at 300 K, and can lie under the conductivity mass where a band isn't parabolic.", "Spin–orbit coupling on its heavy atoms can change the masses markedly.", "The remaining notes are on the crystal's structure and ground state.", "r²SCAN+rVV10 puts Cu's and Ag's filled d levels too high, so such a compound's gap is typically 1 to 2 eV too narrow, and can close."], "caution": "Some of these results are doubtful; see the notes after them.", "structure": {"cell": {"a": 10.089, "b": 11.576, "c": 14.145}, "sites": [["Cs", "4c", 0.0887, 0.25, 0.0505], ["Cs", "8d", 0.0521, 0.5107, 0.3224], ["Cu", "4c", 0.2118, 0.25, 0.4548], ["Cu", "4c", 0.2409, 0.25, 0.6268], ["I", "4c", 0.1593, 0.25, 0.7938], ["I", "4c", 0.2957, 0.25, 0.2841], ["I", "4c", 0.4615, 0.25, 0.0116], ["I", "8d", 0.1938, 0.5589, 0.0497]], "relaxed_in": "r²SCAN+rVV10", "starting_structure": "a measured one from the Crystallography Open Database"}, "values": {"electron_mass_mₑ": 0.34, "electron_masses_by_direction_mₑ": {"along b": 0.28, "along c": 0.37, "along a": 0.4}, "electron_density_of_states_mass_mₑ": 0.33, "effective_density_of_conduction_states_at_300_K_per_cm3": 4.8e+18, "conduction_bottom_at": "Γ", "distance_to_the_next_conduction_band_eV": 0.44, "hole_mass_mₑ": 18, "hole_masses_by_direction_mₑ": {"along b": 10, "along c": 25, "along a": 33}, "hole_density_of_states_mass_mₑ": 9.5, "effective_density_of_valence_states_at_300_K_per_cm3": 7.4e+20, "valence_top_at": "Γ", "distance_to_the_next_valence_band_eV": 0.0}, "ground_state": {"method": "r²SCAN+rVV10", "program": "dft", "energy_above_hull_meV_per_atom": 0, "magnetic_order": "none"}, "notes_on_the_results": {"notes": ["A check of the slopes at some points suggests that the interpolation makes the holes about 10% too heavy."]}, "run_times": {"this_property": ["r²SCAN+rVV10 single point with band energies, 7 runs (40 atoms, 8 k-points): from 20 s (bands at 1 k-point) to 13 min (bands at 320 k-points) on 16 vCPUs (Intel Xeon), summing to 32 min.", "BoltzTraP2, band interpolation and Boltzmann transport (40 atoms, 16 bands, 147 irreducible k-points): 6 s on 4 vCPUs (Intel Xeon).", "Together these used 8.4 vCPU-hours."]}}